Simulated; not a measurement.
{"formula": "CaPd9In2", "space_group": "P4/mmm", "property": "Bader charges", "method": {"name": "r²SCAN, with Bader's analysis of the density", "program": "our DFT code", "known_error": "In our tests on over 100 crystals, our DFT code's and VASP's mean charges of an element differed by 0.01 e in the median, and by about 0.3 e at most, in perchlorates, where our DFT code's match a calculation with all the electrons."}, "notes": ["Sites are numbered by element in the order of the structure's list, and are given only where an element's atoms differ by 0.05 e or more.", "A Bader charge is not an oxidation state: in a salt it's usually smaller, and in an alloy it also counts how the atoms share the space.", "Our own script averages the atoms' charges, and gives any maximum of the density on a bond between two like atoms of a non-metal or metalloid to those atoms.", "Electrons between the atoms, as in an electride, count as an atom's unless the density has a maximum there."], "values": {"mean_charges_e": {"Ca": 1.33, "Pd": -0.34, "In": 0.86}, "charges_of_unlike_sites_e": {"Pd1": -0.49, "Pd2": -0.29, "Pd3": -0.26, "Pd4": -0.36}, "mean_basin_volumes_Å3": {"Ca": 11.4, "Pd": 17.3, "In": 14.5}}, "structure": {"cell": {"a": 4.033, "c": 12.08}, "sites": [["Ca", "1a", 0, 0, 0], ["Pd", "1c", 0.5, 0.5, 0], ["Pd", "2e", 0, 0.5, 0.5], ["Pd", "2h", 0.5, 0.5, 0.3352], ["Pd", "4i", 0, 0.5, 0.1754], ["In", "2g", 0, 0, 0.3374]], "relaxed_in": "r²SCAN", "starting_structure": "a calculated one from the Alexandria database"}, "ground_state": {"method": "r²SCAN", "program": "our DFT code", "energy_above_hull_meV_per_atom": 42, "magnetic_order": "none"}, "run_times": {"this_property": ["Our DFT code, r²SCAN single point with Bader charges (12 atoms, 432 k-points): 36 s on 4 vCPUs (AMD EPYC)."]}}